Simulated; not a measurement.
{"formula": "In4SeS3", "space_group": "Pmn2_1", "property": "infrared spectrum", "method": {"name": "r²SCAN+rVV10, from the harmonic vibrations at Γ and the Born charges, with the response to a field in r²SCAN", "program": "dft", "known_error": "In our tests of r²SCAN on 200 measured infrared and Raman lines of 41 crystals, half of the frequencies were within 1.6% and nine in ten within 7%, soft ones worst, but no intensity was compared with a measurement."}, "notes": ["By symmetry, the optical modes are 10A2, seen in Raman spectra alone; and 13A1 + 9B1 + 13B2, seen in both Raman and infrared spectra.", "Only a few kinds of bond are examined in naming a mode's motion, so it may also stretch others.", "The lines are at their harmonic, transverse frequencies. Stability away from Γ wasn't calculated. Intensities are areas, averaged over directions and for a mole of the formula as it's written. A relative one has the largest as 100, and is null where symmetry forbids the line. Brackets give the direction of the field that is absorbed. Only the main shares of the kinetic energy are given."], "caution": "Some of these results are doubtful; see the notes after them.", "structure": {"cell": {"a": 7.869, "b": 9.598, "c": 6.394}, "sites": [["In", "2a", 0, 0.1213, 0], ["In", "2a", 0, 0.8678, 0.4901], ["In", "4b", 0.2256, 0.3443, 0.4647], ["Se", "2a", 0, 0.8606, 0.8985], ["S", "2a", 0, 0.1163, 0.3907], ["S", "4b", 0.2443, 0.2649, 0.8924]], "relaxed_in": "r²SCAN+rVV10", "starting_structure": "a calculated one from the Alexandria database"}, "values": {"infrared_active_lines": 35, "strongest_line_cm-1": 294, "its_intensity_km_per_mol": 470, "total_intensity_km_per_mol": 2172, "highest_polar_longitudinal_frequency_cm-1": 338, "lines": [{"frequency_cm-1": 20, "symmetry": "A2", "relative_intensity": null, "raman_active": true, "kinetic_energy": "In 74%, Se 16%"}, {"frequency_cm-1": 32, "symmetry": "A1 (∥ c)", "relative_intensity": 0, "raman_active": true, "kinetic_energy": "In 78%"}, {"frequency_cm-1": 35, "symmetry": "A2", "relative_intensity": null, "raman_active": true, "kinetic_energy": "In 81%, S 15%"}, {"frequency_cm-1": 39, "symmetry": "B1 (∥ a)", "relative_intensity": 0, "raman_active": true, "kinetic_energy": "In 85%"}, {"frequency_cm-1": 39, "symmetry": "B2 (∥ b)", "relative_intensity": 0, "raman_active": true, "kinetic_energy": "In 86%"}, {"frequency_cm-1": 44, "symmetry": "B1 (∥ a)", "relative_intensity": 0, "raman_active": true, "kinetic_energy": "In 93%"}, {"frequency_cm-1": 47, "symmetry": "A2", "relative_intensity": null, "raman_active": true, "kinetic_energy": "In 94%"}, {"frequency_cm-1": 51, "symmetry": "A1 (∥ c)", "relative_intensity": 2, "raman_active": true, "kinetic_energy": "In 72%, S 19%"}, {"frequency_cm-1": 51, "symmetry": "B2 (∥ b)", "relative_intensity": 0, "raman_active": true, "kinetic_energy": "In 83%"}, {"frequency_cm-1": 52, "symmetry": "A2", "relative_intensity": null, "raman_active": true, "kinetic_energy": "In 90%"}, {"frequency_cm-1": 52, "symmetry": "B1 (∥ a)", "relative_intensity": 0, "raman_active": true, "kinetic_energy": "In 95%"}, {"frequency_cm-1": 59, "symmetry": "B2 (∥ b)", "relative_intensity": 0, "raman_active": true, "kinetic_energy": "In 77%, Se 18%"}, {"frequency_cm-1": 67, "symmetry": "A1 (∥ c)", "relative_intensity": 2, "raman_active": true, "kinetic_energy": "In 83%"}, {"frequency_cm-1": 78, "symmetry": "A1 (∥ c)", "relative_intensity": 0, "raman_active": true, "kinetic_energy": "In 88%"}, {"frequency_cm-1": 93, "symmetry": "B1 (∥ a)", "relative_intensity": 0, "raman_active": true, "kinetic_energy": "S 54%, In 41%"}, {"frequency_cm-1": 94, "symmetry": "A2", "relative_intensity": null, "raman_active": true, "kinetic_energy": "In 52%, S 45%"}, {"frequency_cm-1": 96, "symmetry": "A1 (∥ c)", "relative_intensity": 0, "raman_active": true, "kinetic_energy": "In 82%, S 16%"}, {"frequency_cm-1": 96, "symmetry": "B2 (∥ b)", "relative_intensity": 18, "raman_active": true, "kinetic_energy": "In 81%, S 16%"}, {"frequency_cm-1": 101, "symmetry": "B2 (∥ b)", "relative_intensity": 0, "raman_active": true, "kinetic_energy": "In 86%"}, {"frequency_cm-1": 104, "symmetry": "A2", "relative_intensity": null, "raman_active": true, "kinetic_energy": "Se 59%, In 27%", "motion": "stretches In–Se"}, {"frequency_cm-1": 106, "symmetry": "B1 (∥ a)", "relative_intensity": 22, "raman_active": true, "kinetic_energy": "Se 63%, In 27%", "motion": "stretches In–Se"}, {"frequency_cm-1": 108, "symmetry": "B2 (∥ b)", "relative_intensity": 3, "raman_active": true, "kinetic_energy": "In 71%, S 21%"}, {"frequency_cm-1": 109, "symmetry": "A1 (∥ c)", "relative_intensity": 2, "raman_active": true, "kinetic_energy": "In 79%"}, {"frequency_cm-1": 133, "symmetry": "A1 (∥ c)", "relative_intensity": 95, "raman_active": true, "kinetic_energy": "S 64%, In 34%"}, {"frequency_cm-1": 136, "symmetry": "A2", "relative_intensity": null, "raman_active": true, "kinetic_energy": "S 78%, In 21%", "motion": "stretches In–S"}, {"frequency_cm-1": 136, "symmetry": "B2 (∥ b)", "relative_intensity": 0, "raman_active": true, "kinetic_energy": "S 66%, In 29%"}, {"frequency_cm-1": 141, "symmetry": "B1 (∥ a)", "relative_intensity": 3, "raman_active": true, "kinetic_energy": "S 62%, In 36%", "motion": "stretches In–S"}, {"frequency_cm-1": 159, "symmetry": "B1 (∥ a)", "relative_intensity": 8, "raman_active": true, "kinetic_energy": "S 81%", "motion": "stretches In–S"}, {"frequency_cm-1": 167, "symmetry": "A2", "relative_intensity": null, "raman_active": true, "kinetic_energy": "S 67%, In 20%", "motion": "stretches In–S"}, {"frequency_cm-1": 181, "symmetry": "B2 (∥ b)", "relative_intensity": 0, "raman_active": true, "kinetic_energy": "Se 61%, In 32%", "motion": "stretches In–Se"}, {"frequency_cm-1": 186, "symmetry": "A1 (∥ c)", "relative_intensity": 6, "raman_active": true, "kinetic_energy": "Se 60%, In 34%", "motion": "stretches In–Se"}, {"frequency_cm-1": 206, "symmetry": "A1 (∥ c)", "relative_intensity": 7, "raman_active": true, "kinetic_energy": "Se 72%, In 23%", "motion": "stretches In–Se"}, {"frequency_cm-1": 211, "symmetry": "B2 (∥ b)", "relative_intensity": 7, "raman_active": true, "kinetic_energy": "Se 68%, In 25%", "motion": "stretches In–Se"}, {"frequency_cm-1": 267, "symmetry": "A1 (∥ c)", "relative_intensity": 26, "raman_active": true, "kinetic_energy": "S 81%, In 17%", "motion": "stretches In–S"}, {"frequency_cm-1": 267, "symmetry": "B2 (∥ b)", "relative_intensity": 2, "raman_active": true, "kinetic_energy": "S 83%, In 15%", "motion": "stretches In–S"}, {"frequency_cm-1": 276, "symmetry": "B1 (∥ a)", "relative_intensity": 1, "raman_active": true, "kinetic_energy": "S 78%, In 22%", "motion": "stretches In–S"}, {"frequency_cm-1": 281, "symmetry": "A2", "relative_intensity": null, "raman_active": true, "kinetic_energy": "S 79%, In 21%", "motion": "stretches In–S"}, {"frequency_cm-1": 282, "symmetry": "B2 (∥ b)", "relative_intensity": 61, "raman_active": true, "kinetic_energy": "S 79%, In 20%", "motion": "stretches In–S"}, {"frequency_cm-1": 283, "symmetry": "A1 (∥ c)", "relative_intensity": 42, "raman_active": true, "kinetic_energy": "S 81%, In 19%", "motion": "stretches In–S"}, {"frequency_cm-1": 294, "symmetry": "A2", "relative_intensity": null, "raman_active": true, "kinetic_energy": "S 80%, In 20%", "motion": "stretches In–S"}, {"frequency_cm-1": 294, "symmetry": "B1 (∥ a)", "relative_intensity": 100, "raman_active": true, "kinetic_energy": "S 81%, In 19%", "motion": "stretches In–S"}, {"frequency_cm-1": 316, "symmetry": "A1 (∥ c)", "relative_intensity": 12, "raman_active": true, "kinetic_energy": "S 89%", "motion": "stretches In–S"}, {"frequency_cm-1": 320, "symmetry": "B2 (∥ b)", "relative_intensity": 42, "raman_active": true, "kinetic_energy": "S 87%", "motion": "stretches In–S"}, {"frequency_cm-1": 331, "symmetry": "A1 (∥ c)", "relative_intensity": 0, "raman_active": true, "kinetic_energy": "S 93%", "motion": "stretches In–S"}, {"frequency_cm-1": 336, "symmetry": "B2 (∥ b)", "relative_intensity": 1, "raman_active": true, "kinetic_energy": "S 90%", "motion": "stretches In–S"}]}, "ground_state": {"method": "r²SCAN+rVV10", "program": "dft", "energy_above_hull_meV_per_atom": 143, "magnetic_order": "none"}, "notes_on_the_results": {"notes": ["The second strongest line, at 133 cm⁻¹, is 95% as strong as the strongest, so a small error could make them change places.", "The Born charges, as means over directions and each element's atoms, are 2.18 for In, −1.98 for Se and −2.25 for S. A line's dipole needn't follow from the mean Born charges, since their principal values run from 1.12 to 3.06 for In, from −2.29 to −1.51 for Se and from −2.94 to −1.34 for S.", "The lowest vibration at Γ, at 20 cm⁻¹, is too near zero to tell whether the crystal would distort.", "In this method a strain lowers the structure's energy, so it is mechanically unstable, and these values are for it undistorted.", "The remaining notes are on the crystal's structure and ground state.", "At its size, the gap in r²SCAN+rVV10 is typically 20 to 40% too narrow, by our tests, and can be under half the real one."]}, "run_times": {"this_property": ["r²SCAN+rVV10 finite-difference Γ-point phonons with their ground state (16 atoms, 54 k-points): 5.0 min on 16 vCPUs (Intel Xeon).", "r²SCAN DFPT permittivity and Born charges with their ground state (16 atoms, 54 k-points, 128-point k-mesh for the density and further k-points of its own for the field's response): 98 s on 16 vCPUs (AMD EPYC).", "Together these used 1.8 vCPU-hours."]}}